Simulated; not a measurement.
{"formula": "Gd5Po2O10Cl3", "space_group": "C2/m", "property": "electric field gradients and quadrupole couplings", "method": {"name": "r²SCAN", "program": "dft", "known_error": "In our tests on 74 crystals, none a known magnet or with a U, 83 quadrupole couplings lay typically 10% from the measured ones, but small ones can be far off, and in four salts with nearly degenerate d orbitals Fe's Mössbauer splittings were mostly 1.6 to 3 times too large."}, "notes": ["The gradients are for atoms at rest. Vzz is the tensor's principal value of largest size. A coupling is the size of eQVzz/h, for the isotope's tabulated quadrupole moment Q (Stone, IAEA, INDC(NDS)-0833, 2021). A site's number counts its element's sites in the structure's order.", "Spin–orbit coupling is left out, which can move the gradients at and beside Gd and Po. In our tests it moved some heavy elements' by next to nothing, and Bi's in Bi₂Se₃ by over half.", "The gradient at Gd1, Gd2 and Gd3 is less sure than the known error says: in our tests on three metals, Gd's was 0.4 to 1.6 times the measured one.", "We haven't compared a gradient at Po with measurement, so the known error doesn't cover it.", "The gradients are those of the magnetic state, whose order, uneven filling of the orbitals or slight distortion can give a site a gradient or an asymmetry that the structure's symmetry forbids. Where it makes a site's atoms differ, the largest is given. An NQR line leaves out the hyperfine field of that order, which would split it.", "The remaining notes are on the crystal's structure and ground state.", "Nearly all the compounds of Po from which the hull is built are copies of like elements' compounds, so a missing competing phase is likelier than usual.", "Without spin–orbit coupling, the gap in r²SCAN of a compound of Pb, Bi or Po can be far wider than the real one, as it is in PbTe and Bi₂Te₃.", "With spin–orbit coupling a gap in r²SCAN is usually too narrow, so it needn't be nearer the real one than the gap without.", "r²SCAN can choose the wrong magnetic order, or give one to a crystal that really has none."], "caution": "Some of these results are doubtful; see the notes after them.", "structure": {"cell": {"a": 12.359, "b": 5.623, "c": 10.157, "beta": 91.29}, "sites": [["Gd", "2a", 0, 0, 0], ["Gd", "4i", 0.2898, 0, 0.8992], ["Gd", "4i", 0.4074, 0, 0.2215], ["Po", "4i", 0.093, 0, 0.3378], ["O", "4i", 0.2449, 0, 0.2968], ["O", "8j", 0.0606, 0.2485, 0.199], ["O", "8j", 0.1444, 0.2529, 0.9424], ["Cl", "2d", 0, 0.5, 0.5], ["Cl", "4i", 0.1549, 0, 0.6535]], "relaxed_in": "r²SCAN", "starting_structure": "a guess, made by putting other elements into another crystal's structure, with its cell estimated from like compounds, by learned potentials and a fit to DFT's volumes"}, "values": {"sites": {"Gd1": {"Vzz_1e21_V_per_m2": 17.7, "asymmetry": 0.99, "isotope": "155Gd", "quadrupole_coupling_size_MHz": 543, "highest_NQR_line_MHz": 313}, "Gd2": {"Vzz_1e21_V_per_m2": 10.7, "asymmetry": 0.43, "isotope": "155Gd", "quadrupole_coupling_size_MHz": 328, "highest_NQR_line_MHz": 169}, "Gd3": {"Vzz_1e21_V_per_m2": -20.7, "asymmetry": 0.18, "isotope": "155Gd", "quadrupole_coupling_size_MHz": 637, "highest_NQR_line_MHz": 320}, "Po": {"Vzz_1e21_V_per_m2": -76.2, "asymmetry": 0.24}, "O1": {"Vzz_1e21_V_per_m2": 9.78, "asymmetry": 0.11, "isotope": "17O", "quadrupole_coupling_size_MHz": 6.05, "highest_NQR_line_MHz": 1.81}, "O2": {"Vzz_1e21_V_per_m2": 9.49, "asymmetry": 0.11, "isotope": "17O", "quadrupole_coupling_size_MHz": 5.87, "highest_NQR_line_MHz": 1.76}, "O3": {"Vzz_1e21_V_per_m2": 0.82, "asymmetry": 0.78, "isotope": "17O", "quadrupole_coupling_size_MHz": 0.507, "highest_NQR_line_MHz": 0.139}, "Cl1": {"Vzz_1e21_V_per_m2": -3.81, "asymmetry": 0.52, "Vzz_axis": "at 77° to its shortest bond (to Gd)", "isotope": "35Cl", "quadrupole_coupling_size_MHz": 7.52, "highest_NQR_line_MHz": 3.93}, "Cl2": {"Vzz_1e21_V_per_m2": 3.07, "asymmetry": 0.43, "Vzz_axis": "at 32° to its shortest bond (to Gd)", "isotope": "35Cl", "quadrupole_coupling_size_MHz": 6.07, "highest_NQR_line_MHz": 3.13}}}, "ground_state": {"method": "r²SCAN", "program": "dft", "energy_above_hull_meV_per_atom": 0, "magnetic_order": "antiferromagnetic", "kind_of_order_is_decided_in_this_method": false}, "notes_on_the_results": {"notes": ["By Löwdin's projections, Cl1's p orbital along the axis of Vzz holds 1.91 electrons, and the two across it 1.85 each on average; Cl2's p orbital along the axis of Vzz holds 1.83 electrons, and the two across it 1.86 each on average. These counts move charge from anions to cations, so they compare only between sites with like neighbours, and to about 0.03 electron. In our tests an imbalance of under 0.2 electron followed the gradient poorly.", "Where the asymmetry is near 1, Vzz's sign and axis say little.", "The remaining notes are on the crystal's structure and ground state.", "One compound that might be among its lowest competing phases, Po₆Cl₇ (structure by analogy, space group Pnnm, with 104 atoms in its primitive cell), went uncalculated, so the energy above the hull may be too low.", "The magnetic order is undecided, since the lowest states are too close to rank with confidence.", "The ground state's band edges weren't searched for again with spin–orbit coupling, so its gap with that may be too wide."]}, "run_times": {"this_property": ["r²SCAN single point with electric field gradients (40 atoms, 60 k-points, spin-polarised): 2.8 min on 16 vCPUs (Intel Xeon).", "r²SCAN single point (40 atoms, 60 k-points, spin-polarised): 2.5 min on 16 vCPUs (Intel Xeon).", "Together these used 85 vCPU-minutes."]}}